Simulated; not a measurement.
{"formula": "RuIrO4", "space_group": "Cmmm", "property": "a calculation that gave no result", "of": {"calculation": "magnetocrystalline anisotropy", "settings": {"functional": "r2SCAN", "self-consistent": false}}, "method": {"name": "magnetocrystalline anisotropy, for the crystal as relaxed in r²SCAN", "program": "dft"}, "notes": ["The remaining notes are on the crystal's structure and ground state.", "Without a U, r²SCAN can turn an insulating oxide or halide with moments into a metal.", "The magnetic orders were compared without spin–orbit coupling, which is strong on Ru, and can change which is lowest.", "r²SCAN can give a metal moments that are too large, or that the real one lacks, and can choose the wrong order."], "structure": {"cell": {"a": 6.348, "b": 6.344, "c": 3.137}, "sites": [["Ru", "2a", 0, 0, 0], ["Ir", "2c", 0.5, 0, 0.5], ["O", "4h", 0.1919, 0, 0.5], ["O", "4i", 0, 0.307, 0]], "relaxed_in": "r²SCAN", "starting_structure": "a calculated one from the Open Quantum Materials Database"}, "ground_state": {"method": "r²SCAN", "program": "dft", "energy_above_hull_meV_per_atom": 0, "magnetic_order": "antiferromagnetic"}, "notes_on_the_results": {"notes": ["The anisotropy is not settled, since the spins' response to spin–orbit coupling could not be solved."]}, "run_times": {"this_calculation": ["r²SCAN single point with force-theorem magnetic anisotropy, stopped by an error (12 atoms, 324 k-points, spin-polarised): 33 s on 16 vCPUs (AMD EPYC)."]}}